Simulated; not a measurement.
{"material": "amorphous Hf₀.₉Sc₀.₁O₁.₉₅ on 4H-SiC", "family": "amorphous insulators on GaN and silicon carbide", "design": {"channel": "4H-SiC", "host": "Hf", "guest": "Sc", "share": 0.1, "nitrogen": 0}, "what": "one periodic stack of amorphous Hf₀.₉Sc₀.₁O₁.₉₅ and 4H-SiC(0001), with two interfaces", "formula": "Hf32Sc4C120H24O82Si120", "method": "Quenched from the melt with the learned potential PET-MAD, and partly relaxed in r²SCAN with the channel's inner planes held. The barriers use this stack's line-up, HSE06 edges for the channel, and dielectric-dependent PBE0 edges for the vibrating glass. The channel is two mirrored halves, whose backs are capped with hydrogen and face each other across a gap.", "check_against_measurements": {"summary": "Barriers for holes were compared with 18 photoemission values from three groups, mostly of simple oxides on GaN. A change of insulator within one group's values was 0.63 eV off, against 1.03 eV for predicting no change, but among the metal oxides alone it was hardly better than predicting no change. Barriers for electrons failed the same check (1.6 eV off, no better than no change), and oxynitrides, the interface's own dipole and the other properties are unchecked.", "properties": {"barrier for holes": {"bar": "missed, with an error in a change of 0.63 eV, where 0.5 was allowed and predicting no change gives 1.03", "least_change_taken_as_resolved": "0.65 eV"}}, "failed": {"barrier for electrons": "an error in a change of 1.63 eV, against a bar of 0.50 and 1.60 for predicting no change"}}, "known_limit": "Against 12 measured cases on GaN and SiC, ten of this method's conduction edges were within about 0.8 eV, as often high as low. MgO's was about 3 eV too low, and that of an oxide of Al and Ti 1.5 eV too high. So a change in the barrier for electrons between insulators was no better than predicting none.", "caveats": ["By our own rule, a cell is partly crystallised if its cations' strongest Bragg peak is over half a perfect crystal's. Glassy ones have 0.15 to 0.4 of it, and some lie between.", "The hybrid's gaps of these glasses can miss those of real films by about 2 eV either way. Silica's is 9.9 eV against a measured 8.9 (Afanas'ev and Stesmans, 2000), and MgO's barriers on GaN are 2.3 eV for holes and 0.1 for electrons, against a measured 1.2 and 2.8 (Supardan and colleagues, 2019)."], "against_photoemission": "This very pair wasn't compared. In the check's HfO₂ on 4H-SiC, the insulator's conduction edge over the channel's valence edge is 0.23 eV above one group's measured value, and the barrier for holes is 0.57 eV above one group's measured value. This design may miss by another amount.", "quench_ps": 13.8, "partly_crystallised": false, "strongest_bragg_peak_of_the_cations": 0.238, "barriers_ev": {"electrons": 0.651, "holes": 2.272}, "r2scan_gap_at_one_k_point_ev": 2.831, "largest_force_left_ev_angstrom": 0.125, "structure_from_learned_potential": {"lattice_angstrom": [[9.228, 5.328, 0.0], [-9.228, 5.328, 0.0], [0.0, 0.0, 45.854]], "sites_fractional": [["Si", 0.0034, 0.5035, 0.5964], ["Si", 0.1756, 0.8375, 0.6002], ["Si", 0.0057, 0.0032, 0.5987], ["Si", 0.1703, 0.3366, 0.5967], ["Si", 0.3356, 0.6662, 0.5986], ["Si", 0.3383, 0.1661, 0.5989], ["Si", 0.502, 0.5015, 0.599], ["Si", 0.6721, 0.8318, 0.5969], ["Si", 0.5043, 0.9989, 0.5962], ["Si", 0.6699, 0.3322, 0.5971], ["Si", 0.831, 0.6645, 0.6003], ["Si", 0.8349, 0.1647, 0.5963], ["C", 0.1706, 0.6702, 0.5843], ["C", 0.3373, 0.0003, 0.5841], ["C", 0.1721, 0.1682, 0.5844], ["C", 0.337, 0.5017, 0.5841], ["C", 0.5038, 0.8322, 0.5841], ["C", 0.5025, 0.3343, 0.5851], ["C", 0.6688, 0.6652, 0.584], ["C", 0.8378, 0.9999, 0.5836], ["C", 0.6692, 0.1657, 0.5832], ["C", 0.835, 0.5018, 0.5841], ["C", 0.0033, 0.8328, 0.587], ["C", 0.0007, 0.334, 0.5836], ["Si", 0.1675, 0.6679, 0.5431], ["Si", 0.3334, 0.9997, 0.5429], ["Si", 0.1678, 0.1668, 0.5431], ["Si", 0.3343, 0.5005, 0.543], ["Si", 0.5003, 0.8327, 0.5428], ["Si", 0.5, 0.3336, 0.5433], ["Si", 0.6671, 0.6661, 0.543], ["Si", 0.8343, 0.9998, 0.5426], ["Si", 0.667, 0.1665, 0.5423], ["Si", 0.8334, 0.5009, 0.5429], ["Si", 0.0005, 0.8328, 0.5441], ["Si", 0.9999, 0.3334, 0.5425], ["C", 0.1667, 0.5, 0.5291], ["C", 0.3333, 0.8333, 0.5291], ["C", 0.1667, 1.0, 0.5291], ["C", 0.3333, 0.3333, 0.5291], ["C", 0.5, 0.6667, 0.5291], ["C", 0.5, 0.1667, 0.5291], ["C", 0.6667, 0.5, 0.5291], ["C", 0.8333, 0.8333, 0.5291], ["C", 0.6667, 1.0, 0.5291], ["C", 0.8333, 0.3333, 0.5291], ["C", 0.0, 0.6667, 0.5291], ["C", 0.0, 0.1667, 0.5291], ["Si", 0.1667, 0.5, 0.4878], ["Si", 0.3333, 0.8333, 0.4878], ["Si", 0.1667, 1.0, 0.4878], ["Si", 0.3333, 0.3333, 0.4878], ["Si", 0.5, 0.6667, 0.4878], ["Si", 0.5, 0.1667, 0.4878], ["Si", 0.6667, 0.5, 0.4878], ["Si", 0.8333, 0.8333, 0.4878], ["Si", 0.6667, 1.0, 0.4878], ["Si", 0.8333, 0.3333, 0.4878], ["Si", 0.0, 0.6667, 0.4878], ["Si", 0.0, 0.1667, 0.4878], ["C", 0.1667, 0.6667, 0.4741], ["C", 0.3333, 0.0, 0.4741], ["C", 0.1667, 0.1667, 0.4741], ["C", 0.3333, 0.5, 0.4741], ["C", 0.5, 0.8333, 0.4741], ["C", 0.5, 0.3333, 0.4741], ["C", 0.6667, 0.6667, 0.4741], ["C", 0.8333, 0.0, 0.4741], ["C", 0.6667, 0.1667, 0.4741], ["C", 0.8333, 0.5, 0.4741], ["C", 0.0, 0.8333, 0.4741], ["C", 0.0, 0.3333, 0.4741], ["Si", 0.1667, 0.6667, 0.4329], ["Si", 0.3333, 0.0, 0.4329], ["Si", 0.1667, 0.1667, 0.4329], ["Si", 0.3333, 0.5, 0.4329], ["Si", 0.5, 0.8333, 0.4329], ["Si", 0.5, 0.3333, 0.4329], ["Si", 0.6667, 0.6667, 0.4329], ["Si", 0.8333, 0.0, 0.4329], ["Si", 0.6667, 0.1667, 0.4329], ["Si", 0.8333, 0.5, 0.4329], ["Si", 0.0, 0.8333, 0.4329], ["Si", 0.0, 0.3333, 0.4329], ["C", 1.0, 0.5, 0.4193], ["C", 0.1667, 0.8333, 0.4193], ["C", 0.0, 0.0, 0.4193], ["C", 0.1667, 0.3333, 0.4193], ["C", 0.3333, 0.6667, 0.4193], ["C", 0.3333, 0.1667, 0.4193], ["C", 0.5, 0.5, 0.4193], ["C", 0.6667, 0.8333, 0.4193], ["C", 0.5, 1.0, 0.4193], ["C", 0.6667, 0.3333, 0.4193], ["C", 0.8333, 0.6667, 0.4193], ["C", 0.8333, 0.1667, 0.4193], ["Si", 1.0, 0.5, 0.378], ["Si", 0.1667, 0.8333, 0.378], ["Si", 0.0, 0.0, 0.378], ["Si", 0.1667, 0.3333, 0.378], ["Si", 0.3333, 0.6667, 0.378], ["Si", 0.3333, 0.1667, 0.378], ["Si", 0.5, 0.5, 0.378], ["Si", 0.6667, 0.8333, 0.378], ["Si", 0.5, 1.0, 0.378], ["Si", 0.6667, 0.3333, 0.378], ["Si", 0.8333, 0.6667, 0.378], ["Si", 0.8333, 0.1667, 0.378], ["C", 0.1667, 0.6667, 0.3642], ["C", 0.3333, 0.0, 0.3642], ["C", 0.1667, 0.1667, 0.3642], ["C", 0.3333, 0.5, 0.3642], ["C", 0.5, 0.8333, 0.3642], ["C", 0.5, 0.3333, 0.3642], ["C", 0.6667, 0.6667, 0.3642], ["C", 0.8333, 0.0, 0.3642], ["C", 0.6667, 0.1667, 0.3642], ["C", 0.8333, 0.5, 0.3642], ["C", 0.0, 0.8333, 0.3642], ["C", 0.0, 0.3333, 0.3642], ["H", 0.1667, 0.6667, 0.3409], ["H", 0.3333, 0.0, 0.3409], ["H", 0.1667, 0.1667, 0.3409], ["H", 0.3333, 0.5, 0.3409], ["H", 0.5, 0.8333, 0.3409], ["H", 0.5, 0.3333, 0.3409], ["H", 0.6667, 0.6667, 0.3409], ["H", 0.8333, 0.0, 0.3409], ["H", 0.6667, 0.1667, 0.3409], ["H", 0.8333, 0.5, 0.3409], ["H", 0.0, 0.8333, 0.3409], ["H", 0.0, 0.3333, 0.3409], ["Si", 0.9937, 0.5008, 1.0], ["Si", 0.1626, 0.8393, 0.9991], ["Si", 0.9941, 0.0012, 0.9998], ["Si", 0.1643, 0.3382, 0.0008], ["Si", 0.3321, 0.6704, 0.9992], ["Si", 0.3316, 0.1698, 0.0013], ["Si", 0.4967, 0.5055, 0.0014], ["Si", 0.664, 0.8384, 0.9998], ["Si", 0.4958, 0.0005, 0.9993], ["Si", 0.6608, 0.338, 0.9995], ["Si", 0.8308, 0.6688, 0.0005], ["Si", 0.8328, 0.1713, 0.9994], ["C", 0.1628, 0.6699, 0.012], ["C", 0.331, 0.0022, 0.0136], ["C", 0.1636, 0.1686, 0.0131], ["C", 0.3304, 0.5041, 0.0143], ["C", 0.4974, 0.8366, 0.014], ["C", 0.4968, 0.3367, 0.0144], ["C", 0.6658, 0.6714, 0.0135], ["C", 0.8304, 0.0039, 0.0136], ["C", 0.663, 0.1698, 0.012], ["C", 0.8287, 0.5014, 0.0137], ["C", 0.9966, 0.8352, 0.0139], ["C", 0.9974, 0.3371, 0.0143], ["Si", 0.166, 0.6672, 0.0542], ["Si", 0.333, 1.0, 0.0549], ["Si", 0.166, 0.1668, 0.0547], ["Si", 0.3327, 0.5009, 0.0551], ["Si", 0.4997, 0.8341, 0.0548], ["Si", 0.4996, 0.3337, 0.0552], ["Si", 0.6668, 0.6679, 0.0549], ["Si", 0.8328, 0.0007, 0.0547], ["Si", 0.666, 0.1671, 0.0542], ["Si", 0.8326, 0.5, 0.0549], ["Si", 0.9995, 0.8335, 0.0549], ["Si", 0.9995, 0.3341, 0.055], ["C", 0.1667, 0.5, 0.0685], ["C", 0.3333, 0.8333, 0.0685], ["C", 0.1667, 1.0, 0.0685], ["C", 0.3333, 0.3333, 0.0685], ["C", 0.5, 0.6667, 0.0685], ["C", 0.5, 0.1667, 0.0685], ["C", 0.6667, 0.5, 0.0685], ["C", 0.8333, 0.8333, 0.0685], ["C", 0.6667, 1.0, 0.0685], ["C", 0.8333, 0.3333, 0.0685], ["C", 0.0, 0.6667, 0.0685], ["C", 0.0, 0.1667, 0.0685], ["Si", 0.1667, 0.5, 0.1098], ["Si", 0.3333, 0.8333, 0.1098], ["Si", 0.1667, 1.0, 0.1098], ["Si", 0.3333, 0.3333, 0.1098], ["Si", 0.5, 0.6667, 0.1098], ["Si", 0.5, 0.1667, 0.1098], ["Si", 0.6667, 0.5, 0.1098], ["Si", 0.8333, 0.8333, 0.1098], ["Si", 0.6667, 1.0, 0.1098], ["Si", 0.8333, 0.3333, 0.1098], ["Si", 0.0, 0.6667, 0.1098], ["Si", 0.0, 0.1667, 0.1098], ["C", 0.1667, 0.6667, 0.1236], ["C", 0.3333, 0.0, 0.1236], ["C", 0.1667, 0.1667, 0.1236], ["C", 0.3333, 0.5, 0.1236], ["C", 0.5, 0.8333, 0.1236], ["C", 0.5, 0.3333, 0.1236], ["C", 0.6667, 0.6667, 0.1236], ["C", 0.8333, 0.0, 0.1236], ["C", 0.6667, 0.1667, 0.1236], ["C", 0.8333, 0.5, 0.1236], ["C", 0.0, 0.8333, 0.1236], ["C", 0.0, 0.3333, 0.1236], ["Si", 0.1667, 0.6667, 0.1647], ["Si", 0.3333, 0.0, 0.1647], ["Si", 0.1667, 0.1667, 0.1647], ["Si", 0.3333, 0.5, 0.1647], ["Si", 0.5, 0.8333, 0.1647], ["Si", 0.5, 0.3333, 0.1647], ["Si", 0.6667, 0.6667, 0.1647], ["Si", 0.8333, 0.0, 0.1647], ["Si", 0.6667, 0.1667, 0.1647], ["Si", 0.8333, 0.5, 0.1647], ["Si", 0.0, 0.8333, 0.1647], ["Si", 0.0, 0.3333, 0.1647], ["C", 1.0, 0.5, 0.1783], ["C", 0.1667, 0.8333, 0.1783], ["C", 0.0, 0.0, 0.1783], ["C", 0.1667, 0.3333, 0.1783], ["C", 0.3333, 0.6667, 0.1783], ["C", 0.3333, 0.1667, 0.1783], ["C", 0.5, 0.5, 0.1783], ["C", 0.6667, 0.8333, 0.1783], ["C", 0.5, 1.0, 0.1783], ["C", 0.6667, 0.3333, 0.1783], ["C", 0.8333, 0.6667, 0.1783], ["C", 0.8333, 0.1667, 0.1783], ["Si", 1.0, 0.5, 0.2196], ["Si", 0.1667, 0.8333, 0.2196], ["Si", 0.0, 0.0, 0.2196], ["Si", 0.1667, 0.3333, 0.2196], ["Si", 0.3333, 0.6667, 0.2196], ["Si", 0.3333, 0.1667, 0.2196], ["Si", 0.5, 0.5, 0.2196], ["Si", 0.6667, 0.8333, 0.2196], ["Si", 0.5, 1.0, 0.2196], ["Si", 0.6667, 0.3333, 0.2196], ["Si", 0.8333, 0.6667, 0.2196], ["Si", 0.8333, 0.1667, 0.2196], ["C", 0.1667, 0.6667, 0.2334], ["C", 0.3333, 0.0, 0.2334], ["C", 0.1667, 0.1667, 0.2334], ["C", 0.3333, 0.5, 0.2334], ["C", 0.5, 0.8333, 0.2334], ["C", 0.5, 0.3333, 0.2334], ["C", 0.6667, 0.6667, 0.2334], ["C", 0.8333, 0.0, 0.2334], ["C", 0.6667, 0.1667, 0.2334], ["C", 0.8333, 0.5, 0.2334], ["C", 0.0, 0.8333, 0.2334], ["C", 0.0, 0.3333, 0.2334], ["H", 0.1667, 0.6667, 0.2567], ["H", 0.3333, 0.0, 0.2567], ["H", 0.1667, 0.1667, 0.2567], ["H", 0.3333, 0.5, 0.2567], ["H", 0.5, 0.8333, 0.2567], ["H", 0.5, 0.3333, 0.2567], ["H", 0.6667, 0.6667, 0.2567], ["H", 0.8333, 0.0, 0.2567], ["H", 0.6667, 0.1667, 0.2567], ["H", 0.8333, 0.5, 0.2567], ["H", 0.0, 0.8333, 0.2567], ["H", 0.0, 0.3333, 0.2567], ["O", 0.8309, 0.1506, 0.6329], ["O", 0.5164, 0.0008, 0.6328], ["O", 0.6843, 0.3008, 0.7881], ["Hf", 0.8609, 0.613, 0.7125], ["O", 0.8251, 0.12, 0.8511], ["Hf", 0.0072, 0.3366, 0.9391], ["O", 0.8384, 0.6651, 0.964], ["O", 0.2881, 0.1635, 0.8622], ["Hf", 0.3313, 0.011, 0.9353], ["O", 0.7054, 0.5477, 0.8569], ["O", 0.1355, 0.5148, 0.9084], ["O", 0.6418, 0.2178, 0.8628], ["Hf", 0.5023, 0.818, 0.9367], ["O", 0.848, 0.1869, 0.9642], ["Hf", 0.6697, 0.9852, 0.6605], ["O", 0.9435, 0.1677, 0.7377], ["Hf", 0.5637, 0.9197, 0.7747], ["O", 0.9866, 0.6706, 0.9157], ["Hf", 0.9641, 0.8411, 0.9355], ["O", 0.4664, 0.2821, 0.7466], ["Hf", 0.0206, 0.1828, 0.6573], ["O", 0.0487, 0.7438, 0.8585], ["O", 0.9728, 0.9221, 0.7528], ["O", 0.6048, 0.112, 0.6848], ["O", 0.3053, 0.6644, 0.8636], ["O", 0.3449, 0.6809, 0.9641], ["O", 0.4529, 0.2891, 0.8215], ["Hf", 0.4661, 0.8572, 0.8442], ["O", 0.2486, 0.4417, 0.8005], ["O", 0.6541, 0.842, 0.9644], ["O", 0.5379, 0.0376, 0.8137], ["O", 0.2338, 0.3475, 0.7432], ["O", 0.529, 0.0649, 0.7526], ["O", 0.5079, 0.5144, 0.6347], ["Hf", 0.2387, 0.6073, 0.7825], ["Hf", 0.168, 0.9549, 0.8407], ["Hf", 0.1187, 0.1474, 0.8909], ["O", 0.223, 0.5574, 0.6963], ["O", 0.4915, 0.5033, 0.9661], ["O", 0.8076, 0.6504, 0.6361], ["Hf", 0.3872, 0.0314, 0.6626], ["O", 0.9798, 0.9857, 0.9647], ["Sc", 0.4681, 0.1745, 0.7874], ["O", 0.6964, 0.4718, 0.6845], ["O", 0.3199, 0.8353, 0.9168], ["O", 0.9395, 0.3212, 0.6807], ["Hf", 0.0335, 0.8135, 0.7781], ["Hf", 0.8449, 0.9511, 0.7248], ["O", 0.3458, 0.1743, 0.9647], ["Hf", 0.3595, 0.3313, 0.7138], ["O", 0.7838, 0.3966, 0.7319], ["Hf", 0.2966, 0.4986, 0.8883], ["O", 0.403, 0.173, 0.6955], ["O", 0.3266, 0.6654, 0.6337], ["Hf", 0.5207, 0.3112, 0.8685], ["Hf", 0.7614, 0.1547, 0.89], ["O", 0.0968, 0.152, 0.8107], ["O", 0.1485, 0.9969, 0.9149], ["Hf", 0.6479, 0.6751, 0.8808], ["Sc", 0.187, 0.6717, 0.6605], ["O", 0.4417, 0.4693, 0.8626], ["Hf", 0.8884, 0.459, 0.7724], ["Sc", 0.8862, 0.9921, 0.8272], ["O", 0.5852, 0.7936, 0.6813], ["Sc", 0.0654, 0.2546, 0.7753], ["O", 0.0118, 0.9955, 0.8619], ["Hf", 0.8383, 0.4205, 0.6611], ["O", 0.6804, 0.8318, 0.6328], ["O", 0.8075, 0.7601, 0.7018], ["O", 0.079, 0.4662, 0.7533], ["O", 0.6467, 0.8708, 0.7395], ["O", 0.9274, 0.3046, 0.7933], ["O", 0.631, 0.8133, 0.854], ["O", 0.0051, 0.5136, 0.6325], ["O", 0.092, 0.6494, 0.7977], ["O", 0.4515, 0.1898, 0.9098], ["Hf", 0.4172, 0.7108, 0.7086], ["O", 0.1573, 0.3441, 0.9654], ["O", 0.4766, 0.5379, 0.7014], ["O", 0.8081, 0.7983, 0.9073], ["O", 0.9574, 0.8412, 0.8173], ["O", 0.9712, 0.4863, 0.9637], ["O", 0.0129, 0.0232, 0.6341], ["O", 0.3478, 0.1503, 0.6343], ["O", 0.8357, 0.6048, 0.7897], ["O", 0.9975, 0.6678, 0.7457], ["O", 0.2878, 0.3322, 0.9143], ["O", 0.1609, 0.8641, 0.9635], ["O", 0.1589, 0.3376, 0.6319], ["O", 0.4856, 0.6546, 0.9089], ["Hf", 0.4589, 0.3551, 0.9376], ["Hf", 0.8141, 0.4956, 0.9341], ["O", 0.6308, 0.4688, 0.9097], ["O", 0.4238, 0.7622, 0.8054], ["O", 0.1634, 0.2547, 0.6912], ["O", 0.3169, 0.9098, 0.8592], ["O", 0.6522, 0.3573, 0.9635], ["Hf", 0.7556, 0.2163, 0.8206], ["Hf", 0.8788, 0.6078, 0.8327], ["Hf", 0.1665, 0.709, 0.8889], ["O", 0.6089, 0.9751, 0.9049], ["O", 0.754, 0.0042, 0.7961], ["O", 0.8302, 0.3377, 0.9147], ["O", 0.2054, 0.8515, 0.6367], ["O", 0.6836, 0.3237, 0.6323], ["O", 0.9583, 0.1779, 0.9082], ["Hf", 0.647, 0.6414, 0.6645], ["O", 0.3735, 0.7373, 0.7509], ["O", 0.2312, 0.9717, 0.7978], ["O", 0.1575, 0.3226, 0.8635], ["O", 0.8494, 0.0331, 0.6841], ["Hf", 0.076, 0.3633, 0.715], ["Hf", 0.2797, 0.3202, 0.8296], ["Hf", 0.584, 0.2155, 0.7218], ["O", 0.9875, 0.6097, 0.683], ["O", 0.3506, 0.8412, 0.6859], ["O", 0.8707, 0.425, 0.8353], ["O", 0.4803, 0.9895, 0.9628]]}, "structure_after_r2scan": {"lattice_angstrom": [[9.228, 5.328, 0.0], [-9.228, 5.328, 0.0], [0.0, 0.0, 45.854]], "sites_fractional": [["Si", 0.0009, 0.4994, 0.5966], ["Si", 0.1733, 0.8345, 0.5999], ["Si", 0.0045, 0.0009, 0.5981], ["Si", 0.1693, 0.3339, 0.5965], ["Si", 0.3334, 0.6634, 0.5985], ["Si", 0.3371, 0.1634, 0.5988], ["Si", 0.5011, 0.4999, 0.5988], ["Si", 0.6697, 0.8301, 0.596], ["Si", 0.5036, 0.9973, 0.5962], ["Si", 0.6693, 0.3314, 0.5972], ["Si", 0.8302, 0.6644, 0.6001], ["Si", 0.8352, 0.1647, 0.5963], ["C", 0.1682, 0.667, 0.5845], ["C", 0.3364, 0.9979, 0.5841], ["C", 0.1714, 0.1662, 0.5842], ["C", 0.3358, 0.4995, 0.584], ["C", 0.5017, 0.8303, 0.584], ["C", 0.5016, 0.3325, 0.5852], ["C", 0.6676, 0.6642, 0.5837], ["C", 0.8363, 0.9989, 0.5837], ["C", 0.6687, 0.1647, 0.5834], ["C", 0.8342, 0.5008, 0.5844], ["C", 0.0024, 0.8312, 0.5866], ["C", 0.0004, 0.3324, 0.5834], ["Si", 0.1669, 0.6672, 0.5431], ["Si", 0.3333, 0.9993, 0.5429], ["Si", 0.168, 0.1666, 0.543], ["Si", 0.3341, 0.5001, 0.5429], ["Si", 0.4998, 0.8323, 0.5427], ["Si", 0.4998, 0.3333, 0.5434], ["Si", 0.6668, 0.6658, 0.5428], ["Si", 0.834, 0.9998, 0.5426], ["Si", 0.667, 0.1663, 0.5424], ["Si", 0.8333, 0.5008, 0.5431], ["Si", 0.0004, 0.8324, 0.5439], ["Si", 0.9997, 0.3331, 0.5425], ["C", 0.1667, 0.5, 0.5291], ["C", 0.3333, 0.8333, 0.5291], ["C", 0.1667, 1.0, 0.5291], ["C", 0.3333, 0.3333, 0.5291], ["C", 0.5, 0.6667, 0.5291], ["C", 0.5, 0.1667, 0.5291], ["C", 0.6667, 0.5, 0.5291], ["C", 0.8333, 0.8333, 0.5291], ["C", 0.6667, 1.0, 0.5291], ["C", 0.8333, 0.3333, 0.5291], ["C", 0.0, 0.6667, 0.5291], ["C", 0.0, 0.1667, 0.5291], ["Si", 0.1667, 0.5, 0.4878], ["Si", 0.3333, 0.8333, 0.4878], ["Si", 0.1667, 1.0, 0.4878], ["Si", 0.3333, 0.3333, 0.4878], ["Si", 0.5, 0.6667, 0.4878], ["Si", 0.5, 0.1667, 0.4878], ["Si", 0.6667, 0.5, 0.4878], ["Si", 0.8333, 0.8333, 0.4878], ["Si", 0.6667, 1.0, 0.4878], ["Si", 0.8333, 0.3333, 0.4878], ["Si", 0.0, 0.6667, 0.4878], ["Si", 0.0, 0.1667, 0.4878], ["C", 0.1667, 0.6667, 0.4741], ["C", 0.3333, 0.0, 0.4741], ["C", 0.1667, 0.1667, 0.4741], ["C", 0.3333, 0.5, 0.4741], ["C", 0.5, 0.8333, 0.4741], ["C", 0.5, 0.3333, 0.4741], ["C", 0.6667, 0.6667, 0.4741], ["C", 0.8333, 0.0, 0.4741], ["C", 0.6667, 0.1667, 0.4741], ["C", 0.8333, 0.5, 0.4741], ["C", 0.0, 0.8333, 0.4741], ["C", 0.0, 0.3333, 0.4741], ["Si", 0.1667, 0.6667, 0.4329], ["Si", 0.3333, 0.0, 0.4329], ["Si", 0.1667, 0.1667, 0.4329], ["Si", 0.3333, 0.5, 0.4329], ["Si", 0.5, 0.8333, 0.4329], ["Si", 0.5, 0.3333, 0.4329], ["Si", 0.6667, 0.6667, 0.4329], ["Si", 0.8333, 0.0, 0.4329], ["Si", 0.6667, 0.1667, 0.4329], ["Si", 0.8333, 0.5, 0.4329], ["Si", 0.0, 0.8333, 0.4329], ["Si", 0.0, 0.3333, 0.4329], ["C", 1.0, 0.5, 0.4193], ["C", 0.1667, 0.8333, 0.4193], ["C", 0.0, 0.0, 0.4193], ["C", 0.1667, 0.3333, 0.4193], ["C", 0.3333, 0.6667, 0.4193], ["C", 0.3333, 0.1667, 0.4193], ["C", 0.5, 0.5, 0.4193], ["C", 0.6667, 0.8333, 0.4193], ["C", 0.5, 1.0, 0.4193], ["C", 0.6667, 0.3333, 0.4193], ["C", 0.8333, 0.6667, 0.4193], ["C", 0.8333, 0.1667, 0.4193], ["Si", 1.0, 0.5, 0.378], ["Si", 0.1667, 0.8333, 0.378], ["Si", 0.0, 0.0, 0.378], ["Si", 0.1667, 0.3333, 0.378], ["Si", 0.3333, 0.6667, 0.378], ["Si", 0.3333, 0.1667, 0.378], ["Si", 0.5, 0.5, 0.378], ["Si", 0.6667, 0.8333, 0.378], ["Si", 0.5, 1.0, 0.378], ["Si", 0.6667, 0.3333, 0.378], ["Si", 0.8333, 0.6667, 0.378], ["Si", 0.8333, 0.1667, 0.378], ["C", 0.1667, 0.6667, 0.3642], ["C", 0.3333, 0.0, 0.3642], ["C", 0.1667, 0.1667, 0.3642], ["C", 0.3333, 0.5, 0.3642], ["C", 0.5, 0.8333, 0.3642], ["C", 0.5, 0.3333, 0.3642], ["C", 0.6667, 0.6667, 0.3642], ["C", 0.8333, 0.0, 0.3642], ["C", 0.6667, 0.1667, 0.3642], ["C", 0.8333, 0.5, 0.3642], ["C", 0.0, 0.8333, 0.3642], ["C", 0.0, 0.3333, 0.3642], ["H", 0.1667, 0.6667, 0.3409], ["H", 0.3333, 0.0, 0.3409], ["H", 0.1667, 0.1667, 0.3409], ["H", 0.3333, 0.5, 0.3409], ["H", 0.5, 0.8333, 0.3409], ["H", 0.5, 0.3333, 0.3409], ["H", 0.6667, 0.6667, 0.3409], ["H", 0.8333, 0.0, 0.3409], ["H", 0.6667, 0.1667, 0.3409], ["H", 0.8333, 0.5, 0.3409], ["H", 0.0, 0.8333, 0.3409], ["H", 0.0, 0.3333, 0.3409], ["Si", 0.9948, 0.4979, 0.9999], ["Si", 0.1633, 0.8369, 0.9992], ["Si", 0.9946, 0.9987, 0.9997], ["Si", 0.1654, 0.3357, 0.0008], ["Si", 0.3324, 0.6677, 0.9991], ["Si", 0.3323, 0.1677, 0.0011], ["Si", 0.497, 0.5028, 0.0013], ["Si", 0.6645, 0.836, 0.9995], ["Si", 0.4969, 0.9982, 0.9991], ["Si", 0.6616, 0.3357, 0.9996], ["Si", 0.8319, 0.6663, 0.0005], ["Si", 0.8337, 0.1687, 0.9992], ["C", 0.1635, 0.6677, 0.0118], ["C", 0.3321, 0.0003, 0.0134], ["C", 0.1642, 0.1662, 0.013], ["C", 0.3311, 0.5021, 0.0142], ["C", 0.4979, 0.8343, 0.0137], ["C", 0.4972, 0.3347, 0.0143], ["C", 0.6665, 0.6692, 0.0132], ["C", 0.8308, 0.0015, 0.0134], ["C", 0.664, 0.1677, 0.0118], ["C", 0.83, 0.4993, 0.0137], ["C", 0.9973, 0.8334, 0.0138], ["C", 0.9983, 0.3347, 0.0142], ["Si", 0.166, 0.6667, 0.0542], ["Si", 0.3332, 0.9997, 0.0548], ["Si", 0.166, 0.1663, 0.0547], ["Si", 0.3328, 0.5006, 0.055], ["Si", 0.4997, 0.8336, 0.0547], ["Si", 0.4996, 0.3334, 0.0552], ["Si", 0.6669, 0.6675, 0.0547], ["Si", 0.8327, 0.0002, 0.0546], ["Si", 0.6661, 0.1666, 0.0541], ["Si", 0.8327, 0.4996, 0.0549], ["Si", 0.9995, 0.8331, 0.0549], ["Si", 0.9996, 0.3336, 0.055], ["C", 0.1667, 0.5, 0.0685], ["C", 0.3333, 0.8333, 0.0685], ["C", 0.1667, 1.0, 0.0685], ["C", 0.3333, 0.3333, 0.0685], ["C", 0.5, 0.6667, 0.0685], ["C", 0.5, 0.1667, 0.0685], ["C", 0.6667, 0.5, 0.0685], ["C", 0.8333, 0.8333, 0.0685], ["C", 0.6667, 1.0, 0.0685], ["C", 0.8333, 0.3333, 0.0685], ["C", 0.0, 0.6667, 0.0685], ["C", 0.0, 0.1667, 0.0685], ["Si", 0.1667, 0.5, 0.1098], ["Si", 0.3333, 0.8333, 0.1098], ["Si", 0.1667, 1.0, 0.1098], ["Si", 0.3333, 0.3333, 0.1098], ["Si", 0.5, 0.6667, 0.1098], ["Si", 0.5, 0.1667, 0.1098], ["Si", 0.6667, 0.5, 0.1098], ["Si", 0.8333, 0.8333, 0.1098], ["Si", 0.6667, 1.0, 0.1098], ["Si", 0.8333, 0.3333, 0.1098], ["Si", 0.0, 0.6667, 0.1098], ["Si", 0.0, 0.1667, 0.1098], ["C", 0.1667, 0.6667, 0.1236], ["C", 0.3333, 0.0, 0.1236], ["C", 0.1667, 0.1667, 0.1236], ["C", 0.3333, 0.5, 0.1236], ["C", 0.5, 0.8333, 0.1236], ["C", 0.5, 0.3333, 0.1236], ["C", 0.6667, 0.6667, 0.1236], ["C", 0.8333, 0.0, 0.1236], ["C", 0.6667, 0.1667, 0.1236], ["C", 0.8333, 0.5, 0.1236], ["C", 0.0, 0.8333, 0.1236], ["C", 0.0, 0.3333, 0.1236], ["Si", 0.1667, 0.6667, 0.1647], ["Si", 0.3333, 0.0, 0.1647], ["Si", 0.1667, 0.1667, 0.1647], ["Si", 0.3333, 0.5, 0.1647], ["Si", 0.5, 0.8333, 0.1647], ["Si", 0.5, 0.3333, 0.1647], ["Si", 0.6667, 0.6667, 0.1647], ["Si", 0.8333, 0.0, 0.1647], ["Si", 0.6667, 0.1667, 0.1647], ["Si", 0.8333, 0.5, 0.1647], ["Si", 0.0, 0.8333, 0.1647], ["Si", 0.0, 0.3333, 0.1647], ["C", 1.0, 0.5, 0.1783], ["C", 0.1667, 0.8333, 0.1783], ["C", 0.0, 0.0, 0.1783], ["C", 0.1667, 0.3333, 0.1783], ["C", 0.3333, 0.6667, 0.1783], ["C", 0.3333, 0.1667, 0.1783], ["C", 0.5, 0.5, 0.1783], ["C", 0.6667, 0.8333, 0.1783], ["C", 0.5, 1.0, 0.1783], ["C", 0.6667, 0.3333, 0.1783], ["C", 0.8333, 0.6667, 0.1783], ["C", 0.8333, 0.1667, 0.1783], ["Si", 1.0, 0.5, 0.2196], ["Si", 0.1667, 0.8333, 0.2196], ["Si", 0.0, 0.0, 0.2196], ["Si", 0.1667, 0.3333, 0.2196], ["Si", 0.3333, 0.6667, 0.2196], ["Si", 0.3333, 0.1667, 0.2196], ["Si", 0.5, 0.5, 0.2196], ["Si", 0.6667, 0.8333, 0.2196], ["Si", 0.5, 1.0, 0.2196], ["Si", 0.6667, 0.3333, 0.2196], ["Si", 0.8333, 0.6667, 0.2196], ["Si", 0.8333, 0.1667, 0.2196], ["C", 0.1667, 0.6667, 0.2334], ["C", 0.3333, 0.0, 0.2334], ["C", 0.1667, 0.1667, 0.2334], ["C", 0.3333, 0.5, 0.2334], ["C", 0.5, 0.8333, 0.2334], ["C", 0.5, 0.3333, 0.2334], ["C", 0.6667, 0.6667, 0.2334], ["C", 0.8333, 0.0, 0.2334], ["C", 0.6667, 0.1667, 0.2334], ["C", 0.8333, 0.5, 0.2334], ["C", 0.0, 0.8333, 0.2334], ["C", 0.0, 0.3333, 0.2334], ["H", 0.1667, 0.6667, 0.2567], ["H", 0.3333, 0.0, 0.2567], ["H", 0.1667, 0.1667, 0.2567], ["H", 0.3333, 0.5, 0.2567], ["H", 0.5, 0.8333, 0.2567], ["H", 0.5, 0.3333, 0.2567], ["H", 0.6667, 0.6667, 0.2567], ["H", 0.8333, 0.0, 0.2567], ["H", 0.6667, 0.1667, 0.2567], ["H", 0.8333, 0.5, 0.2567], ["H", 0.0, 0.8333, 0.2567], ["H", 0.0, 0.3333, 0.2567], ["O", 0.8345, 0.1576, 0.6334], ["O", 0.5164, 0.997, 0.6328], ["O", 0.6973, 0.2913, 0.7894], ["Hf", 0.8532, 0.5831, 0.7129], ["O", 0.8212, 0.0995, 0.8528], ["Hf", 0.0106, 0.3295, 0.9391], ["O", 0.8422, 0.6609, 0.964], ["O", 0.2927, 0.1544, 0.8619], ["Hf", 0.3328, 0.0065, 0.9355], ["O", 0.713, 0.5317, 0.8577], ["O", 0.138, 0.5068, 0.9076], ["O", 0.6514, 0.2106, 0.8631], ["Hf", 0.5005, 0.8083, 0.9365], ["O", 0.8498, 0.1815, 0.9639], ["Hf", 0.6767, 0.9874, 0.6605], ["O", 0.958, 0.1505, 0.7376], ["Hf", 0.5678, 0.9106, 0.7749], ["O", 0.9908, 0.6639, 0.9157], ["Hf", 0.9689, 0.8361, 0.936], ["O", 0.4855, 0.2838, 0.7459], ["Hf", 0.0311, 0.1777, 0.6578], ["O", 0.0563, 0.7352, 0.8573], ["O", 0.974, 0.8994, 0.7509], ["O", 0.6145, 0.1096, 0.6838], ["O", 0.3157, 0.6627, 0.8642], ["O", 0.3442, 0.6755, 0.9638], ["O", 0.4699, 0.2821, 0.8225], ["Hf", 0.4723, 0.8584, 0.8457], ["O", 0.2623, 0.4341, 0.8003], ["O", 0.6543, 0.8388, 0.9639], ["O", 0.5453, 0.0326, 0.8137], ["O", 0.247, 0.3362, 0.7426], ["O", 0.5409, 0.0601, 0.7528], ["O", 0.5079, 0.514, 0.6345], ["Hf", 0.2508, 0.5996, 0.7837], ["Hf", 0.1667, 0.9491, 0.8385], ["Hf", 0.1217, 0.1406, 0.8896], ["O", 0.2201, 0.5464, 0.6959], ["O", 0.4919, 0.4992, 0.9659], ["O", 0.8057, 0.6582, 0.6358], ["Hf", 0.3819, 0.021, 0.662], ["O", 0.9818, 0.9818, 0.9644], ["Sc", 0.4871, 0.1726, 0.787], ["O", 0.6908, 0.4081, 0.6905], ["O", 0.3221, 0.8319, 0.9164], ["O", 0.9491, 0.3001, 0.6818], ["Hf", 0.0314, 0.7938, 0.7776], ["Hf", 0.8498, 0.9349, 0.7239], ["O", 0.3474, 0.1705, 0.9646], ["Hf", 0.3741, 0.3269, 0.7128], ["O", 0.802, 0.3737, 0.7347], ["Hf", 0.2995, 0.4904, 0.8877], ["O", 0.402, 0.1578, 0.6957], ["O", 0.3239, 0.6605, 0.6336], ["Hf", 0.5272, 0.2998, 0.8687], ["Hf", 0.7624, 0.1436, 0.8909], ["O", 0.1391, 0.1448, 0.8086], ["O", 0.1507, 0.9908, 0.9142], ["Hf", 0.6509, 0.6552, 0.8825], ["Sc", 0.1798, 0.6594, 0.6602], ["O", 0.4507, 0.4598, 0.8639], ["Hf", 0.9035, 0.4449, 0.7738], ["Sc", 0.8421, 0.9355, 0.8321], ["O", 0.5826, 0.7971, 0.6815], ["Sc", 0.0831, 0.2392, 0.7761], ["O", 0.0128, 0.9889, 0.8606], ["Hf", 0.8339, 0.3829, 0.6619], ["O", 0.6759, 0.8294, 0.6323], ["O", 0.7964, 0.7295, 0.7006], ["O", 0.0948, 0.4541, 0.7545], ["O", 0.6602, 0.8671, 0.7408], ["O", 0.9365, 0.2813, 0.7932], ["O", 0.6476, 0.7946, 0.8526], ["O", 0.9991, 0.4995, 0.6327], ["O", 0.0959, 0.6324, 0.7973], ["O", 0.4564, 0.1848, 0.91], ["Hf", 0.4118, 0.701, 0.7081], ["O", 0.1608, 0.3407, 0.9654], ["O", 0.4794, 0.5349, 0.6996], ["O", 0.8129, 0.7885, 0.9073], ["O", 0.9531, 0.8247, 0.8168], ["O", 0.9736, 0.4801, 0.9636], ["O", 0.0099, 0.0167, 0.6335], ["O", 0.3448, 0.144, 0.6342], ["O", 0.8398, 0.5872, 0.79], ["O", 0.9968, 0.6477, 0.7451], ["O", 0.2872, 0.3241, 0.9142], ["O", 0.1621, 0.8596, 0.9634], ["O", 0.158, 0.332, 0.6317], ["O", 0.4883, 0.6445, 0.9092], ["Hf", 0.4601, 0.3513, 0.9378], ["Hf", 0.8181, 0.4886, 0.9346], ["O", 0.6353, 0.4655, 0.9104], ["O", 0.4285, 0.7586, 0.8068], ["O", 0.177, 0.2472, 0.6906], ["O", 0.3225, 0.9067, 0.8575], ["O", 0.6534, 0.3537, 0.9635], ["Hf", 0.7671, 0.2018, 0.8209], ["Hf", 0.8846, 0.5929, 0.8329], ["Hf", 0.1685, 0.7014, 0.8892], ["O", 0.6026, 0.9563, 0.9015], ["O", 0.7529, 0.9863, 0.7984], ["O", 0.8321, 0.3304, 0.9149], ["O", 0.2004, 0.8437, 0.6365], ["O", 0.6828, 0.3248, 0.6324], ["O", 0.9618, 0.1705, 0.908], ["Hf", 0.6482, 0.6578, 0.662], ["O", 0.3824, 0.7267, 0.7511], ["O", 0.2279, 0.9444, 0.7968], ["O", 0.1659, 0.3165, 0.8622], ["O", 0.8538, 0.0151, 0.6828], ["Hf", 0.086, 0.3493, 0.7163], ["Hf", 0.2957, 0.3135, 0.8293], ["Hf", 0.5969, 0.2148, 0.7207], ["O", 0.9737, 0.5811, 0.6822], ["O", 0.3427, 0.8314, 0.6858], ["O", 0.8856, 0.4139, 0.8343], ["O", 0.4822, 0.985, 0.9625]]}, "definitions": "The barrier for holes is the channel's valence edge less the insulator's, and that for electrons is the insulator's conduction edge less the channel's. By our own rule, the glass's valence edge passes over one filled level for every 20 anions, which in oxides usually puts it 0.2 to 0.7 eV under the highest, and with nitrogen can put it further. Its conduction edge passes over up to as many empty levels that are spread over fewer than ten atoms.", "run_times": ["r²SCAN and HSE06 on the channel's crystal (8 atoms): 8 s on 16 vCPUs (Intel Xeon).", "melt, quench and vibrations of the glass with PET-MAD, 6 runs (106 atoms): 2,211 to 2,326 s each on 4 vCPUs (AMD EPYC).", "r²SCAN relaxation of the glass in the DFT code, 6 runs (106 atoms): 157 to 809 s each on 16 vCPUs (AMD EPYC, Intel Xeon).", "levels of the glass in the DFT code, once with HSE06 and twice with dielectric-dependent PBE0, 6 runs (106 atoms): 526 to 819 s each on 16 vCPUs (AMD EPYC, Intel Xeon).", "melt and quench of the insulator on the channel with PET-MAD, 10 runs (286 atoms): 603 to 2,320 s each on 16 vCPUs (AMD EPYC, Intel Xeon).", "r²SCAN relaxation of the stack in the DFT code, 10 runs (382 atoms): 383 to 850 s each on 16 vCPUs (AMD EPYC, Intel Xeon)."]}